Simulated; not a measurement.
{"formula": "LaIrO5", "space_group": "P-1", "property": "vacancy", "of": {"defect": "O vacancy", "site": ["O", "2i", 0.2614, 0.7059, 0.9624], "charge": 0}, "method": {"name": "r²SCAN supercell, relaxed in a fixed cell", "program": "dft", "known_error": "In 25 pure metals the vacancy's energy was 0.3 eV from the measured one on average and up to 1.1 eV off, and O's in twelve oxides 0.8 eV and up to 1.9; no alloy or metallic compound was checked, and of magnetic compounds only two oxides, whose O vacancies were 0.3 and 0.9 eV too high."}, "notes": ["It is in an antiferromagnetic supercell of 84 atoms that repeats every 10.9 Å.", "An element's sites are numbered in the order in which the structure lists them.", "The values leave out spin–orbit coupling.", "The remaining notes are on the crystal's structure and ground state.", "The ground state's two gaps alone don't show whether spin–orbit coupling has inverted the bands.", "Without a U, r²SCAN can turn an insulating oxide or halide with moments into a metal.", "The magnetic orders were compared without spin–orbit coupling, which is strong on Ir, and can change which is lowest.", "r²SCAN can give a metal moments that are too large, or that the real one lacks, and can choose the wrong order."], "caution": "Some of these results are doubtful; see the notes after them.", "structure": {"cell": {"a": 5.613, "b": 5.681, "c": 7.522, "alpha": 69.82, "beta": 70.16, "gamma": 71.7}, "sites": [["La", "2i", 0.4409, 0.5569, 0.2486], ["Ir", "1a", 0, 0, 0], ["Ir", "1b", 0, 0, 0.5], ["O", "2i", 0.0112, 0.8665, 0.2821], ["O", "2i", 0.2054, 0.2192, 0.3364], ["O", "2i", 0.2486, 0.1767, 0.9391], ["O", "2i", 0.2614, 0.7059, 0.9624], ["O", "2i", 0.299, 0.7328, 0.5322]], "relaxed_in": "r²SCAN", "starting_structure": "a calculated one from the Alexandria database"}, "values": {"formation_energy_with_its_atom_put_in_its_element_eV": 0.18, "the_same_with_no_atom_moved_eV": 2.25, "element_as": "O₂ molecules", "change_of_net_moment_muB": 1.4}, "ground_state": {"method": "r²SCAN", "program": "dft", "energy_above_hull_meV_per_atom": 147, "magnetic_order": "antiferromagnetic", "kind_of_order_is_decided_in_this_method": false}, "notes_on_the_results": {"notes": ["Of the sites that DFT relaxed, the cheapest is O4.", "Relaxing moves the nearest atom, Ir, by 0.03 Å outwards. The distances that shorten by 0.4 Å or more, to under 3.6 Å, are 1 La–O from 3.56 to 2.57 Å, 1 La–O from 4.50 to 2.71 Å, 1 O–O from 3.65 to 2.90 Å, 1 O–O from 3.63 to 3.11 Å, 1 O–O from 4.84 to 3.24 Å and 1 O–O from 4.48 to 3.27 Å. One further O atom moves by 1.9 Å.", "A learned potential (PET-OMat) gave DFT its first guesses. It also pushed the atoms around this vacancy to look for other minima, and the lowest that it reached in that way led DFT to the same energy as another starting structure. From the undistorted crystal, DFT reached the same energy. Also relaxed: another O4, at the same energy (its largest move is O's 1.93 Å and its tightest new contact is La–O at 2.57 Å); O3, at the same energy (its largest move is O's 0.72 Å); another O3, at the same energy (its largest move is O's 0.72 Å); O2 from its first guess, 0.02 eV higher; O5, 0.02 eV higher; another O2 from its first guess, 0.02 eV higher; another O5, 0.02 eV higher; O2 from the undistorted crystal, 0.34 eV higher; another O2 from the undistorted crystal, 0.34 eV higher; O1, 0.61 eV higher; another O1, 0.61 eV higher.", "The crystal lies above a mixture that has elemental O, so O's chemical potential in it may be above the element's, which would raise the energy by as much.", "The remaining notes are on the crystal's structure and ground state.", "The crystal's relaxation began in space group C2/c with 14 atoms in the primitive cell, and didn't keep that symmetry.", "The magnetic order is undecided, since the lowest states are too close to rank with confidence.", "Against the structure on which the magnetic orders were first compared, the lowest one's relaxation strains the crystal by up to 2.4% and shifts atoms by up to 0.52 Å."]}, "run_times": {"this_property": ["The learned potential PET-OMat, relaxations of a supercell with a vacancy (83 atoms, 10 defect positions): 5.1 min on 16 vCPUs (AMD EPYC).", "r²SCAN relaxation in a fixed cell, 23 runs (18 k-points, spin-polarised): from 15 min (84 atoms, 4 steps) to 4.0 h (83 atoms, 29 steps) on 16 vCPUs, summing to 33 h.", "r²SCAN single point, 14 runs (spin-polarised): from 55 s (28 atoms, 54 k-points) to 12 min (83 atoms, 18 k-points) on 16 vCPUs (AMD EPYC), summing to 1.8 h.", "r²SCAN single point, 8 runs (83 atoms, 140 k-points, spin-polarised): 50 min to 2.4 h each on 32 vCPUs, summing to 10 h.", "Together these used 882 vCPU-hours.", "Its runs, timed or not, include those on the perfect crystal, but not any shared ones behind its element's energy."]}}